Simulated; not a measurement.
{"formula": "TlBiS2", "space_group": "R-3m", "property": "effective masses", "method": {"name": "r²SCAN+rVV10 without spin–orbit coupling or phonons, as the bare bands' conductivity masses, averaged over each edge's carriers at 300 K", "program": "The DFT code and BoltzTraP2 26.3.1", "known_error": "In our tests on two lead chalcogenides, of whose gaps spin–orbit coupling takes much, masses without it were about four times the measured ones or more."}, "notes": ["A carrier's mass is the harmonic mean over directions.", "The distance to the next band is the least at one k-point, among the states within 0.1 eV of the edge.", "The remaining notes are on the crystal's structure and ground state.", "The ground state's two gaps alone don't show whether spin–orbit coupling has inverted the bands.", "Without spin–orbit coupling, the gap in r²SCAN+rVV10 of a compound of Pb, Bi or Po can be far wider than the real one, as it is in PbTe and Bi₂Te₃.", "With spin–orbit coupling a gap in r²SCAN+rVV10 is usually too narrow, unless the bands are inverted, so it needn't be nearer the real one than the gap without."], "caution": "Some of these results are doubtful; see the notes after them.", "structure": {"cell": {"a": 4.095, "c": 22.098}, "sites": [["Tl", "3a", 0, 0, 0], ["Bi", "3b", 0, 0, 0.5], ["S", "6c", 0, 0, 0.2376]], "relaxed_in": "r²SCAN+rVV10", "starting_structure": "a measured one from the Crystallography Open Database"}, "values": {"electron_mass_mₑ": 0.2, "electron_masses_by_direction_mₑ": {"in the ab plane": 0.19, "along c": 0.25}, "electron_density_of_states_mass_mₑ": 0.24, "effective_density_of_conduction_states_at_300_K_per_cm3": 2.9e+18, "conduction_bottom_at": "Γ", "distance_to_the_next_conduction_band_eV": 1.35, "hole_mass_mₑ": 0.25, "hole_masses_by_direction_mₑ": {"in the ab plane": 0.22, "along c": 0.33}, "hole_density_of_states_mass_mₑ": 0.23, "effective_density_of_valence_states_at_300_K_per_cm3": 2.8e+18, "valence_top_at": "Γ", "distance_to_the_next_valence_band_eV": 1.68}, "ground_state": {"method": "r²SCAN+rVV10", "program": "dft", "energy_above_hull_meV_per_atom": 0, "magnetic_order": "none"}, "notes_on_the_results": {"notes": ["Spin–orbit coupling, which is left out, takes much of HSE06's gap, so the real masses may be far from these, and even several times lighter.", "Spin–orbit coupling may invert these bands, which would make these masses false."]}, "run_times": {"this_property": ["r²SCAN+rVV10 single point with band energies, 6 runs (4 atoms, 256 k-points): from 5 s (bands at 131 k-points) to 11 s (bands at 161 k-points) on 4 vCPUs (AMD EPYC), summing to 47 s.", "BoltzTraP2, band interpolation and Boltzmann transport (4 atoms, 2 bands, 485 irreducible k-points): 28 s on 4 vCPUs (AMD EPYC).", "Together these used 5.0 vCPU-minutes."]}}